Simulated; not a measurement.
{"formula": "Tl2SiS3", "space_group": "P-1", "property": "effective masses", "method": {"name": "r²SCAN+rVV10 without spin–orbit coupling or phonons, as the bare bands' conductivity masses, averaged over each edge's carriers at 300 K", "program": "The DFT code and BoltzTraP2 26.3.1", "known_error": "In our tests against HSE06 with spin–orbit coupling, r²SCAN's mean masses were 8% off for the electrons of 12 semiconductors and 13% off for the holes of nine, which were mostly too light."}, "notes": ["A carrier's mass is the harmonic mean over directions.", "The distance to the next band is the least at one k-point, among the states within 0.1 eV of the edge.", "Spin–orbit coupling on its heavy atoms can change the masses markedly.", "Coordinates of k are in the reciprocal axes of the conventional cell.", "The remaining notes are on the crystal's structure and ground state.", "The gap in r²SCAN+rVV10 is typically 20 to 30% too narrow, by our tests.", "With spin–orbit coupling a gap in r²SCAN+rVV10 is usually too narrow, so it needn't be nearer the real one than the gap without."], "caution": "The crystal's structure or ground state is in some doubt; see the notes after the results.", "structure": {"cell": {"a": 6.549, "b": 6.681, "c": 8.328, "alpha": 68.2, "beta": 90.86, "gamma": 68.52}, "sites": [["Tl", "2i", 0.0592, 0.1115, 0.1713], ["Tl", "2i", 0.3112, 0.2574, 0.6098], ["Si", "2i", 0.4538, 0.4318, 0.1789], ["S", "2i", 0.1277, 0.5076, 0.2269], ["S", "2i", 0.2996, 0.7474, 0.5977], ["S", "2i", 0.479, 0.7511, 0.9962]], "relaxed_in": "r²SCAN+rVV10", "starting_structure": "a calculated one from the Materials Project"}, "values": {"electron_mass_mₑ": 0.56, "electron_masses_by_direction_mₑ": {"at 19° from [10−1]": 0.31, "at 13° from [1−11]": 0.62, "at 5° from b": 2.1}, "electron_density_of_states_mass_mₑ": 1.2, "effective_density_of_conduction_states_at_300_K_per_cm3": 3.3e+19, "conduction_bottom_at": "near k = (0.18, −0.1, 0.38)", "distance_to_the_next_conduction_band_eV": 0.56, "hole_mass_mₑ": 1.0, "hole_masses_by_direction_mₑ": {"at 9° from b": 0.6, "at 16° from the normal to the ab plane": 1.1, "at 7° from the normal to the bc plane": 3.0}, "hole_density_of_states_mass_mₑ": 2.2, "effective_density_of_valence_states_at_300_K_per_cm3": 8.1e+19, "valence_top_at": "near k = (0.38, 0.59, 0.01)", "distance_to_the_next_valence_band_eV": 0.01}, "ground_state": {"method": "r²SCAN+rVV10", "program": "dft", "energy_above_hull_meV_per_atom": 0, "magnetic_order": "none"}, "notes_on_the_results": {"notes": ["The remaining notes are on the crystal's structure and ground state.", "Learned potentials relaxed some other structures of this formula and put them higher, and DFT didn't calculate them, so one may still be lower."]}, "run_times": {"this_property": ["r²SCAN+rVV10 single point with band energies, 5 runs (12 atoms, 36 k-points): from 8 s (bands at 100 k-points) to 16 s (bands at 320 k-points) on 16 vCPUs (AMD EPYC), summing to 62 s.", "r²SCAN+rVV10 single point with band energies (12 atoms, 36 k-points, bands at 2 k-points): 9 s on 4 vCPUs (AMD EPYC).", "BoltzTraP2, band interpolation and Boltzmann transport (12 atoms, 5 bands, 595 irreducible k-points): 12 s on 4 vCPUs (AMD EPYC).", "Together these used 18 vCPU-minutes."]}}